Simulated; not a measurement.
{"formula": "BaAu4Ge3", "space_group": "P4/mmm", "property": "Bader charges", "method": {"name": "r²SCAN, with Bader's analysis of the density", "program": "our DFT code", "known_error": "In our tests on over 100 crystals, our DFT code's and VASP's mean charges of an element differed by 0.01 e in the median, and by about 0.3 e at most, in perchlorates, where our DFT code's match a calculation with all the electrons."}, "notes": ["Sites are numbered by element in the order of the structure's list, and are given only where an element's atoms differ by 0.05 e or more.", "A Bader charge is not an oxidation state: in a salt it's usually smaller, and in an alloy it also counts how the atoms share the space.", "Our own script averages the atoms' charges, and gives any maximum of the density on a bond between two like atoms of a non-metal or metalloid to those atoms.", "Electrons between the atoms, as in an electride, count as an atom's unless the density has a maximum there.", "The values leave out spin–orbit coupling."], "values": {"mean_charges_e": {"Ba": 1.33, "Au": -0.48, "Ge": 0.2}, "charges_of_unlike_sites_e": {"Ge1": 0.45, "Ge2": 0.07}, "mean_basin_volumes_Å3": {"Ba": 24.7, "Au": 23.5, "Ge": 18.1}}, "structure": {"cell": {"a": 4.608, "c": 8.154}, "sites": [["Ba", "1a", 0, 0, 0], ["Au", "4i", 0, 0.5, 0.3196], ["Ge", "1b", 0, 0, 0.5], ["Ge", "2h", 0.5, 0.5, 0.1652]], "relaxed_in": "r²SCAN", "starting_structure": "a calculated one from the Alexandria database"}, "ground_state": {"method": "r²SCAN", "program": "our DFT code", "energy_above_hull_meV_per_atom": 89, "magnetic_order": "none"}, "run_times": {"this_property": ["Our DFT code, r²SCAN single point with Bader charges (8 atoms, 486 k-points): 13 s on 4 vCPUs (AMD EPYC)."]}}